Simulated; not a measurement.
{"property": "hyperfine couplings of a paramagnetic defect, as ESR and ENDOR would see them", "host": "hexagonal La₂O₃", "formula": "La2O3", "defect": "Y on a site of La next to Y on a site of La", "symbol": "Y_La–Y_La", "charge": 1, "spin_S": "1/2", "method": "Every coupling is calculated by DFT, and not measured, in the plane-wave PAW program VASP 6.6.1 (a patched build), with the tensors as in Szász, Hornos, Marsman and Gali (Phys. Rev. B 88, 075202). Each is under its method's name: the screened hybrid HSE06; DD-PBE0, an unscreened hybrid with a share of 1/ε∞ = 0.225 of exact exchange (with ε∞ from r²SCAN in our DFT code); the meta-GGA r²SCAN; or the GGA PBEsol. With less exact exchange a trapped carrier tends to spread further. The cell has 120 sites, on r²SCAN's lattice from our DFT code, with the Γ point alone, a cutoff of 400 eV and the PAW files La_GW, O and Y_sv. The starting structure and the spin came from an earlier search over sites, shapes and spins, in r²SCAN and HSE06 in our DFT code. HSE06 relaxed it at that spin, aiming at forces under 0.05 eV/Å. Each method was then made self-consistent at that one structure and spin, from HSE06's orbitals. The contact term includes VASP's perturbative term for the core's polarisation at O, which VASP finds with a GGA's potential in every method. It leaves out the frozen core's polarisation at La and Y. No quadrupole coupling is given for La, as the field gradient there depends too much on the PAW file or on spin–orbit coupling. The calculation is scalar-relativistic, with no spin–orbit coupling, and so has no g shift and no orbital term. It has no vibrations either. Nuclear spins, moments and abundances are from EasySpin's table, after Stone (IAEA INDC(NDS)-0658 and 0650).", "lab_check": "For nuclei other than transition-metal guests' own, the method passed its check against 73 measured couplings of 45 centres: HSE06's median error in a coupling's size was 7%, with 65 within 30%. DD-PBE0's was 7%, r²SCAN's 10% and PBEsol's 19%. HSE06's median error in 16 measured quadrupole couplings' sizes was 8%, and 58 of 71 centres had the point group of their source's model. Signs weren't checked, and many of the measured values were read from abstracts or from others' tables. Another 8 measured centres have no finished calculation.", "known_error": "In tests in HSE06 on a few centres, the largest coupling of the atom with the most spin changed by up to 7% in a cell twice as large (5 centres, in SiC, AlN, Si₃N₄ and HfO₂), by up to 3% with a higher cutoff and finer grids (9 centres), and by under 1% when relaxed further (10). In the first two of those tests, weaker couplings changed by up to 11% and 6%. All of those were at the Γ point. For five more centres in smaller cells of InGaZnO₄, In₂O₃ and ZnO, three of them at a mean-value point, the higher cutoff and finer grids changed none by over 4%. In narrower gaps the spin reaches further, and the errors are larger: for Se⁺ in Si, in PBEsol, 512 sites on a mesh changed the nearest Si's coupling by about 20%, and a weaker one by over a factor of two. Each PAW file was tested on a few small radicals or free ions, against all-electron X2C in PySCF in the same functional, with the coupling's operator by our own code. Each isotope below has VASP's error in a for the worst test with s-like spin, and for the worst with pure p or d spin, whose a comes from polarisation alone, where there was such a test. Those errors are percentages of the all-electron HSE06 value, and a positive one lies on the side away from zero. With p or d spin, much of r²SCAN's and PBEsol's difference from HSE06 in a is this error in the core's treatment, so b and the atoms' spins compare the functionals more fairly. The field gradients weren't tested in that way. Quadrupole couplings of B, Zn, Ga, Ge and In may be somewhat off. Searching 61 defects again, with three times the random moves, found a lower state at 7 of their 183 stable charges (4%).", "definitions": "Couplings are for H = S·A·I, with the state's whole spin S, and include the sign of the isotope's magnetic moment. The isotropic part a is the contact term. The axial part b is half of the dipolar principal value of largest size, so an axial tensor has a + 2b along its axis and a − b across it. At g = 2, 28.0 MHz splits a line by 1 mT. Vzz is the electric field gradient's principal value of largest size, and η is |Vxx − Vyy|/|Vzz|. In the methods other than HSE06, b and Vzz are from the principal values whose axes lie nearest to HSE06's. An atom's spin is the net spin, in electrons, of all the space that is nearer to it than to any other atom, so a vacancy's is shared among its neighbours. The parts by angular momentum are those within its PAW sphere, which misses much of a diffuse orbital and can take in some of a neighbour's. Places are in Å from the defect's middle. They and the axes are in the Cartesian frame of the primitive cell below. A small v is a vacancy.", "structure_in_HSE06": {"in_words": "One Y lies on a 7-fold site of La, with 7 O at 2.22 to 2.89 Å. One Y lies on a 7-fold site of La, with 7 O at 2.22 to 2.89 Å. Those two atoms are 4.09 Å apart.", "atoms_as_element_x_y_z_spin": ["Y 1.02 1.77 0.00 -0.01", "Y -1.02 -1.77 0.00 -0.01", "O -2.84 -0.61 -0.55 0.00", "O -0.88 2.77 -0.55 0.00", "O 2.95 2.75 -0.56 0.00", "O -0.91 -3.93 -0.56 0.00", "O -0.92 -1.72 -2.27 0.00", "O 1.04 1.65 -2.26 0.00", "O 0.85 -0.49 -0.28 0.37", "O -2.72 -2.74 1.53 0.00", "O 1.02 3.72 1.54 0.00", "O -0.63 0.37 1.35 0.62", "O 3.04 0.53 1.65 0.00", "O 1.06 -2.91 1.64 0.00", "La -0.91 2.80 -3.00 0.00", "La -2.89 -0.60 -3.01 0.00", "La -0.92 -3.97 -3.01 0.00", "La 3.00 2.76 -3.00 0.00", "La 2.97 2.75 3.10 0.00", "O -0.92 -1.70 3.79 0.00", "O 1.01 1.62 3.79 0.00", "La -0.90 -3.96 3.09 0.00", "La -0.87 2.88 3.11 0.00", "La -2.93 -0.69 3.11 0.00"]}, "spin_on_all_atoms_by_element": {"HSE06": {"La": 0.0, "O": 1.02, "Y": -0.02}, "DD-PBE0": {"La": 0.0, "O": 1.02, "Y": -0.02}, "r²SCAN": {"La": 0.0, "O": 1.02, "Y": -0.02}, "PBEsol": {"La": 0.01, "O": 1.01, "Y": -0.02}}, "isotopes": {"⁸⁹Y": {"I": "1/2", "γ/2π_MHz/T": -2.095, "natural_abundance_percent": 100.0, "tests_on_radicals": {"with pure d spin": "none", "with s-like spin": {"all_electron_a_in_HSE06_MHz": -782, "VASP's_error_percent": {"HSE06": 3, "r²SCAN": 4, "PBEsol": 3}}, "VASP's_error_in_b_in_HSE06_percent": 8}}, "¹⁷O": {"I": "5/2", "γ/2π_MHz/T": -5.774, "Q_barn": -0.0256, "natural_abundance_percent": 0.038, "tests_on_radicals": {"with s-like spin": {"all_electron_a_in_HSE06_MHz": -275, "VASP's_error_percent": {"HSE06": 3, "r²SCAN": 15, "PBEsol": 6}}, "with pure p spin": {"all_electron_a_in_HSE06_MHz": -58.8, "VASP's_error_percent": {"HSE06": 5, "r²SCAN": 69, "PBEsol": 19}}, "VASP's_error_in_b_in_HSE06_percent": 2}}, "¹³⁹La": {"I": "7/2", "γ/2π_MHz/T": 6.061, "Q_barn": 0.2, "natural_abundance_percent": 99.91, "tests_on_radicals": {"with pure d spin": "none", "with s-like spin": {"all_electron_a_in_HSE06_MHz": 2920, "VASP's_error_percent": {"HSE06": -8, "r²SCAN": -11, "PBEsol": -17}}, "VASP's_error_in_b_in_HSE06_percent": -2}}}, "about_the_shells": "No symmetry was imposed on the runs. The approximate point group has those of the crystal's operations that keep the nearby atoms within 0.07 Å (0.2 Å in a flexible network, if its bonds match), and the main spins and their couplings within 15%, in HSE06 or on a mesh if one was run. Spins and tensors are averaged over it, since the supercell and its k-point often have less symmetry than the defect. Where they split like nuclei by more than that, the group found is too low. A shell is the nuclei of one element that lie about as far from the defect's middle and whose principal values match within about 5% of the largest, by symmetry or by chance. Its values are their mean, and its place, neighbours and axis are those of one of them. Only the defect's own atoms, those with the most spin and the most strongly coupled are given, and none that lies nearly as close to the defect's image in the next cell. The values are for one frozen structure, whose spin can be gathered on fewer atoms than ESR finds. A real centre that hops or tunnels between like distortions shows their average, and one on another of the host's sites may differ.", "approximate_point_group": "Cs", "shells": [{"nucleus": "⁸⁹Y", "count": 2, "role": "the defect's own", "place_Å": "1.02 1.77 0.00", "from_the_nearest_atom_with_the_most_spin_Å": 2.56, "neighbours": "7 O at 2.22 to 2.89 Å", "spin_on_each_atom": {"HSE06": -0.012, "DD-PBE0": -0.011, "r²SCAN": -0.01, "PBEsol": -0.008}, "spin_in_its_sphere_in_HSE06": {"s": -0.002, "p": -0.006, "d": -0.011}, "isotropic_a_MHz": {"HSE06": 9.35, "DD-PBE0": 9.07, "r²SCAN": 8.27, "PBEsol": 6.38}, "axial_b_MHz": {"HSE06": 0.34, "DD-PBE0": 0.34, "r²SCAN": 0.34, "PBEsol": 0.23}, "principal_values_in_HSE06_MHz": [10.0, 9.13, 8.89], "axis_of_b_in_HSE06": "0.62 0.73 -0.30"}, {"nucleus": "¹⁷O", "count": 1, "role": "the one with the most spin in HSE06", "place_Å": "-0.63 0.37 1.35", "neighbours": "1 O at 2.36 Å, 2 Y at 2.56 Å and 4 La at 2.64 to 3.08 Å", "spin_on_each_atom": {"HSE06": 0.619, "DD-PBE0": 0.611, "r²SCAN": 0.574, "PBEsol": 0.509}, "spin_in_its_sphere_in_HSE06": {"s": 0.011, "p": 0.508}, "isotropic_a_MHz": {"HSE06": -55.8, "DD-PBE0": -53.0, "r²SCAN": -85.3, "PBEsol": -35.9}, "core's_part_of_a_in_HSE06_MHz": 81.0, "axial_b_MHz": {"HSE06": -92.5, "DD-PBE0": -91.3, "r²SCAN": -86.0, "PBEsol": -73.1}, "principal_values_in_HSE06_MHz": [-241, 37.4, 36.0], "axis_of_b_in_HSE06": "-0.62 0.36 0.70", "quadrupole_coupling_eQVzz/h_MHz": {"HSE06": -10.8, "DD-PBE0": -10.6, "r²SCAN": -9.73, "PBEsol": -8.21}, "η_in_HSE06": 0.19}, {"nucleus": "¹⁷O", "count": 1, "place_Å": "0.85 -0.49 -0.28", "from_the_nearest_atom_with_the_most_spin_Å": 2.36, "neighbours": "2 Y at 2.28 Å, 1 O at 2.36 Å and 2 La at 2.50 to 2.74 Å", "spin_on_each_atom": {"HSE06": 0.372, "DD-PBE0": 0.376, "r²SCAN": 0.38, "PBEsol": 0.376}, "spin_in_its_sphere_in_HSE06": {"s": 0.009, "p": 0.319}, "isotropic_a_MHz": {"HSE06": -53.2, "DD-PBE0": -50.8, "r²SCAN": -70.1, "PBEsol": -36.3}, "core's_part_of_a_in_HSE06_MHz": 51.3, "axial_b_MHz": {"HSE06": -59.0, "DD-PBE0": -59.4, "r²SCAN": -59.5, "PBEsol": -56.1}, "principal_values_in_HSE06_MHz": [-171, 6.21, 5.35], "axis_of_b_in_HSE06": "-0.58 0.33 0.75", "quadrupole_coupling_eQVzz/h_MHz": {"HSE06": -6.63, "DD-PBE0": -6.69, "r²SCAN": -6.58, "PBEsol": -6.36}, "η_in_HSE06": 0.07}, {"nucleus": "¹³⁹La", "count": 1, "place_Å": "2.98 -1.73 0.15", "from_the_nearest_atom_with_the_most_spin_Å": 4.34, "neighbours": "7 O at 2.37 to 2.71 Å", "spin_on_each_atom": {"HSE06": 0.002, "DD-PBE0": 0.002, "r²SCAN": 0.002, "PBEsol": 0.003}, "spin_in_its_sphere_in_HSE06": {"p": 0.002, "d": -0.001}, "isotropic_a_MHz": {"HSE06": 8.14, "DD-PBE0": 8.48, "r²SCAN": 10.9, "PBEsol": 5.17}, "axial_b_MHz": {"HSE06": 5.26, "DD-PBE0": 5.42, "r²SCAN": 6.45, "PBEsol": 7.89}, "principal_values_in_HSE06_MHz": [18.7, 2.92, 2.85], "axis_of_b_in_HSE06": "0.80 -0.46 0.37"}, {"nucleus": "¹³⁹La", "count": 1, "place_Å": "0.99 -0.58 -3.02", "from_the_nearest_atom_with_the_most_spin_Å": 4.76, "neighbours": "7 O at 2.35 to 2.74 Å", "spin_on_each_atom": {"HSE06": 0.003, "DD-PBE0": 0.003, "r²SCAN": 0.003, "PBEsol": 0.005}, "spin_in_its_sphere_in_HSE06": {"p": 0.002}, "isotropic_a_MHz": {"HSE06": 8.8, "DD-PBE0": 8.86, "r²SCAN": 8.51, "PBEsol": -0.85}, "axial_b_MHz": {"HSE06": 4.61, "DD-PBE0": 4.73, "r²SCAN": 5.48, "PBEsol": 6.45}, "principal_values_in_HSE06_MHz": [18.0, 4.2, 4.18], "axis_of_b_in_HSE06": "-0.05 0.03 1.00"}, {"nucleus": "¹³⁹La", "count": 1, "place_Å": "1.09 -0.64 3.08", "from_the_nearest_atom_with_the_most_spin_Å": 2.64, "neighbours": "7 O at 2.36 to 2.69 Å", "spin_on_each_atom": {"HSE06": -0.006, "DD-PBE0": -0.006, "r²SCAN": -0.006, "PBEsol": -0.005}, "spin_in_its_sphere_in_HSE06": {"p": -0.001, "d": -0.002, "f": -0.001}, "isotropic_a_MHz": {"HSE06": -15.0, "DD-PBE0": -14.4, "r²SCAN": -15.1, "PBEsol": -11.3}, "axial_b_MHz": {"HSE06": -1.12, "DD-PBE0": -1.1, "r²SCAN": -1.18, "PBEsol": -0.89}, "principal_values_in_HSE06_MHz": [-17.3, -14.2, -13.5], "axis_of_b_in_HSE06": "0.54 -0.31 0.79"}, {"nucleus": "¹³⁹La", "count": 2, "place_Å": "-0.87 2.87 3.11", "from_the_nearest_atom_with_the_most_spin_Å": 3.07, "neighbours": "7 O at 2.31 to 3.07 Å", "spin_on_each_atom": {"HSE06": 0.001, "DD-PBE0": 0.002, "r²SCAN": 0.001, "PBEsol": 0.003}, "spin_in_its_sphere_in_HSE06": {"p": 0.001, "d": -0.001}, "isotropic_a_MHz": {"HSE06": -5.19, "DD-PBE0": -5.18, "r²SCAN": -3.85, "PBEsol": -6.0}, "axial_b_MHz": {"HSE06": 3.61, "DD-PBE0": 3.64, "r²SCAN": 4.0, "PBEsol": 3.93}, "principal_values_in_HSE06_MHz": [-8.91, -8.67, 2.03], "axis_of_b_in_HSE06": "-0.10 0.77 0.63"}, {"nucleus": "¹³⁹La", "count": 1, "place_Å": "-2.90 1.68 0.05", "from_the_nearest_atom_with_the_most_spin_Å": 2.93, "neighbours": "7 O at 2.33 to 2.93 Å", "spin_on_each_atom": {"HSE06": -0.001, "DD-PBE0": -0.001, "r²SCAN": -0.001, "PBEsol": 0.0}, "spin_in_its_sphere_in_HSE06": {"p": 0.001, "d": -0.001}, "isotropic_a_MHz": {"HSE06": -1.5, "DD-PBE0": -1.38, "r²SCAN": -1.01, "PBEsol": -2.23}, "axial_b_MHz": {"HSE06": 2.28, "DD-PBE0": 2.34, "r²SCAN": 2.77, "PBEsol": 3.18}, "principal_values_in_HSE06_MHz": [-3.91, -3.65, 3.07], "axis_of_b_in_HSE06": "0.60 -0.35 0.72"}], "agreement_between_methods": {"about": "Each is against HSE06. The overlap is 1 − Σ|s − s′|/Σ(|s| + |s′|) over all atoms, and is 1 where their spins are the same. The counts and the mean are over the shells above that have a principal value of 5 MHz or more in HSE06, and the mean is of the changes' sizes, in the principal value whose axis lies nearest to that of HSE06's largest. DD-PBE0 has nearly HSE06's share of exact exchange in this host, so their agreement is little test.", "DD-PBE0": {"overlap_of_the_atoms'_spins": 0.99, "shells_with_the_same_sign_of_a": "7 of 7", "same_strongest_shell": true, "mean_change_in_the_largest_principal_value_percent": 2}, "r²SCAN": {"overlap_of_the_atoms'_spins": 0.96, "shells_with_the_same_sign_of_a": "7 of 7", "same_strongest_shell": true, "mean_change_in_the_largest_principal_value_percent": 11}, "PBEsol": {"overlap_of_the_atoms'_spins": 0.9, "shells_with_the_same_sign_of_a": "6 of 7", "same_strongest_shell": true, "mean_change_in_the_largest_principal_value_percent": 22}}, "host_crystal": {"space_group": "P-3m1", "primitive_cell_Å": ["3.9352 0.0000 0.0000", "-1.9676 3.4080 0.0000", "0.0000 0.0000 6.1270"], "supercell_matrix": [[2, 4, 0], [2, -2, 0], [-1, -2, -2]], "nearest_image_Å": 13.6}, "run_times": ["a rough start in PBEsol or PBEsol+U, an HSE06 relaxation, and the couplings in HSE06 and then in the three other methods, in VASP (120 atoms): 7,046 s on 16 vCPUs (Intel Xeon)."]}